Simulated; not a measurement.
{"reaction": "WMe6 + NH3 → WMe5(NH2) + CH4", "what": "Exchange of Me in hexamethyltungsten with NH3, in the gas", "ligands": {"Me": "methyl", "NH2": "amido"}, "about": "Each species is calculated as one uncharged molecule in vacuum, in its lowest form found, whatever its form in a real solid, liquid or vapour. Molecules are chosen to fill series, and some have never been made.", "series": ["Exchange of X in WX6 with NH3, in the gas"], "method": {"program": "The DFT code, in Gaussian basis sets, with all electrons and scalar relativity (X2C).", "structures": "Shapes, conformers and spins were searched with the learned potential OrbMol-v2. The lowest few of each spin were then relaxed in PBE0-D3(BJ), which also gave the harmonic vibrations. That used x2c-TZVPPall on C and H, and the energies' basis on other atoms.", "energies": "Single points on those structures, each with a search for lower electronic states, in x2c-TZVPPall (quadruple zeta from K on) with added diffuse functions, and with no counterpoise correction. Open shells are unrestricted, and so is a singlet where that lowers it. Each species has the spin that is lowest in ωB97M-V, which is the main method. ωB97M(2) is a double hybrid.", "CCSD(T)": "On restricted Hartree–Fock orbitals, in x2c-TZVPPall, plus MP2's change on going to x2c-QZVPPall with added diffuse functions. Hf to Hg instead have cc-pwCVTZ-PP and cc-pwCVQZ-PP, with core potentials. The valence is correlated, with any shells just under it, and the rest is frozen. It isn't extrapolated to a complete basis.", "thermal_terms": "An ideal gas at 1 bar, of rigid rotors with PBE0-D3(BJ)'s unscaled harmonic vibrations. The entropy of modes under about 100 cm⁻¹ is damped by Grimme's formula. Only one conformer counts, so entropies and free energies of floppy molecules are rough. All the methods share these terms, and the spin–orbit shift.", "charges_and_bond_orders": "Intrinsic charges and spin populations come from the DFT code's own form of intrinsic atomic orbitals, and bond orders are Wiberg–Mayer indices in similar orbitals.", "spin_orbit_coupling": "Its shift is that of self-consistent two-component PBE0, in a triple-zeta basis with spin–orbit core potentials on heavy atoms. A light degenerate radical has its first-order lowering instead, and a free F, Cl or Br atom has its hydride's shift plus that lowering (an atom's from the DFT code's built-in PBE atom)."}, "check_against_measurements": "This reaction counts as unchecked, as the check had too few cases like it. On 30 measured exchange enthalpies (nearly all the mean, per ligand, of replacing all of a centre's halides, methyls or hydrides with HF or water), ωB97M-V is off by a mean of 5 kJ/mol (11%), and passes the marks that were set beforehand.", "check_of_the_search": "Of 139 random reactions that were searched again, with 2.5 times the effort and other random starts, 0 of 263 species and 2 of 32 saddles came out over 4 kJ/mol lower. The largest fall in a barrier was 41 kJ/mol (13%). The reaction enthalpies moved by a mean of 0.1 kJ/mol (0.04%). That leaves out 1 whose repeat hadn't ended.", "products_less_reactants": {"enthalpy_at_298_K_kJ_per_mol": {"ωB97M-V": -90.9, "PBE0-D3(BJ)": -87.6, "r²SCAN-D4": -92.2, "ωB97M(2)": -92.9, "CCSD(T)": -92.6}, "agreement": "The 5 values agree on its sign. They span 5 kJ/mol, or 6% of ωB97M-V's.", "its_parts_kJ_per_mol": {"ωB97M-V electronic energy": -91.6, "spin–orbit shift": 0.8, "PBE0-D3(BJ) zero-point energy": 0.0, "heating to 298 K": 0.0}, "PBE0-D3(BJ)_entropy_at_298_K_J_per_mol_K": 3, "ωB97M-V_Gibbs_energy_at_1_bar_kJ_per_mol": {"298 K": -92, "500 K": -92, "700 K": -92}, "D3(BJ)_dispersion's_part_of_PBE0's_value_kJ_per_mol": 2.2}, "barrier": {"path": "One step, in the reactant's spin, in which one molecule of the co-reactant binds to the centre, and passes a hydrogen to the leaving ligand's donor atom. No other mechanism was searched, and one may be faster. Any complex of the two reactants isn't calculated here. Where a Lewis acid meets a base such as NH3 or H2O, the barrier from their complex can be higher by 100 kJ/mol or more.", "search": "It's the lowest found in 16 tries with the learned potential OrbMol-v2, refined in PBE0-D3(BJ). Only the potential's own saddle, which lies close by, was followed downhill to both sides.", "check_against_measurements": "This kind of step is unchecked, as the check had no such case. A check on 9 measured activation energies (of β-hydride elimination from alkyls of B, Al and Ga, and of the decay of SiH4, Si2H6 and GeH4) missed its marks, as only 5 gave a saddle in PBE0. With ωB97M-V added for such saddles, 9 of the same cases give one, and ωB97M-V is off by a mean of 10 kJ/mol (6.3%), and most on Si2H6, whose saddle lies under its products. Its changes between like molecules are 83% off, and too few are clear for a verdict.", "from_the_separate_reactants_to_the_saddle_without_tunnelling": {"enthalpy_at_298_K_kJ_per_mol": {"ωB97M-V": 59.4, "PBE0-D3(BJ)": 58.5, "r²SCAN-D4": 54.5, "ωB97M(2)": 57.1, "CCSD(T)": 59.6}, "agreement": "The 5 values agree on its sign. They span 5 kJ/mol, or 9% of ωB97M-V's.", "its_parts_kJ_per_mol": {"ωB97M-V electronic energy": 63.0, "spin–orbit shift": 1.1, "PBE0-D3(BJ) zero-point energy": 2.4, "heating to 298 K": -7.1}, "PBE0-D3(BJ)_entropy_at_298_K_J_per_mol_K": -170, "ωB97M-V_Gibbs_energy_at_1_bar_kJ_per_mol": {"298 K": 110, "500 K": 143, "700 K": 176}, "D3(BJ)_dispersion's_part_of_PBE0's_value_kJ_per_mol": -12.3}, "saddle_in_PBE0-D3(BJ)": {"imaginary_wavenumber_cm⁻¹": 1343, "breaking": [{"bond": "N–H", "length_Å": 1.363, "order": 0.36}, {"bond": "W–C", "length_Å": 2.519, "order": 0.33}], "forming": [{"bond": "C–H", "length_Å": 1.339, "order": 0.45}, {"bond": "W–N", "length_Å": 2.168, "order": 0.56}], "moving_hydrogen's_intrinsic_charge_e": 0.26, "centre's_intrinsic_charge_e": 1.56, "atoms_Å": "W 0.000 0.000 0.000; C 1.574 1.348 0.527; H 2.491 0.750 0.601; H 1.750 2.167 -0.166; H 1.371 1.757 1.520; C -0.878 1.987 -0.398; H -1.888 1.968 -0.807; H -0.262 2.635 -1.018; H -0.934 2.429 0.602; C 1.024 0.642 -2.211; H 0.985 0.081 -3.153; H 1.004 1.709 -2.421; H 1.979 0.382 -1.757; C -1.831 -0.046 1.094; H -1.720 0.393 2.088; H -2.674 0.415 0.586; H -2.049 -1.114 1.220; C 0.621 -0.867 1.866; H 0.057 -1.780 2.073; H 0.500 -0.197 2.719; H 1.679 -1.140 1.801; C 0.658 -1.827 -0.877; H 0.583 -1.962 -1.954; H 1.707 -1.946 -0.579; H 0.085 -2.614 -0.373; N -1.404 -0.352 -1.614; H -0.231 0.224 -2.001; H -1.533 -1.305 -1.912; H -2.270 0.161 -1.625"}}, "rates": {"method": "Transition-state theory for this one path, with no tunnelling or recrossing, for a free precursor molecule in 100 Pa of the co-reactant. It's capped where the step or its reverse would outrun the collisions of hard spheres 5 Å across. Where the two bind by over about 90 kJ/mol, most of the precursor can be held as their complex, and reacts more slowly than this. It's the forward rate alone, in the high-pressure limit, so a small molecule at a reactor's pressure can be far slower, and a surface far faster. The rates aren't checked against measurements, and an error of 10 kJ/mol changes one 8-fold at 300 °C. The methods share their entropies, whose error can be tenfold too, and isn't in the spread.", "200 °C": {"log10_of_the_rate_per_s": {"ωB97M-V": -5.4, "PBE0-D3(BJ)": -5.3, "r²SCAN-D4": -4.8, "ωB97M(2)": -5.1, "CCSD(T)": -5.4}, "spread_across_methods_in_powers_of_ten": 0.6, "in_ωB97M-V": {"set_by": "the saddle", "ΔH_kJ_per_mol": 59, "log10_of_the_prefactor_of_exp(−ΔH/RT)_per_s": 1.2}}, "300 °C": {"log10_of_the_rate_per_s": {"ωB97M-V": -4.1, "PBE0-D3(BJ)": -4.0, "r²SCAN-D4": -3.6, "ωB97M(2)": -3.9, "CCSD(T)": -4.1}, "spread_across_methods_in_powers_of_ten": 0.5, "in_ωB97M-V": {"set_by": "the saddle", "ΔH_kJ_per_mol": 60, "log10_of_the_prefactor_of_exp(−ΔH/RT)_per_s": 1.4}}, "400 °C": {"log10_of_the_rate_per_s": {"ωB97M-V": -3.2, "PBE0-D3(BJ)": -3.1, "r²SCAN-D4": -2.8, "ωB97M(2)": -3.0, "CCSD(T)": -3.2}, "spread_across_methods_in_powers_of_ten": 0.4, "in_ωB97M-V": {"set_by": "the saddle", "ΔH_kJ_per_mol": 61, "log10_of_the_prefactor_of_exp(−ΔH/RT)_per_s": 1.6}}}, "species": [{"species": "WMe6", "name": "hexamethyltungsten", "formula": "C6H18W", "spin": "singlet", "starts_relaxed": {"by the learned potential": 16, "by DFT, until clearly higher": 1}, "in_PBE0-D3(BJ)": {"bonds_to_the_centre": [{"ligand": "Me", "count": 3, "distances_Å": {"W–C": 2.118}, "bond_order": 0.88, "relaxed_force_constant_N_per_m": 205, "ligand's_intrinsic_charge_e": -0.27}, {"ligand": "Me", "count": 3, "distances_Å": {"W–C": 2.168}, "bond_order": 0.85, "relaxed_force_constant_N_per_m": 188, "ligand's_intrinsic_charge_e": -0.24}], "angles_degrees": {"C–W–C": [76, 77, 94, 129, 130, 135]}, "centre's_charge_e": {"intrinsic": 1.52, "Bader": 2.17}, "dipole_moment_D": 1.41, "highest_filled_level_eV": -6.98, "orbital_gap_eV": 4.88, "zero_point_energy_kJ_per_mol": 569.4, "entropy_at_298_K_J_per_mol_K": 455, "strongest_harmonic_infrared_bands_[cm⁻¹,km/mol]": [[511, 126], [3013, 52], [3102, 78], [3148, 25], [3165, 87]], "atoms_Å": "W 0.000 0.000 0.000; C 1.618 1.046 0.880; H 2.551 0.495 0.732; H 1.689 1.983 0.312; H 1.523 1.289 1.938; C -1.226 1.718 -0.178; H -2.159 1.590 -0.727; H -0.606 2.453 -0.709; H -1.457 2.128 0.809; C 0.765 0.141 -1.971; H -0.039 0.029 -2.703; H 1.149 1.167 -2.051; H 1.567 -0.550 -2.229; C -1.939 -0.691 0.680; H -2.354 0.015 1.404; H -2.578 -0.663 -0.211; H -1.981 -1.693 1.100; C 0.471 -1.182 1.754; H -0.053 -2.129 1.861; H 0.206 -0.541 2.604; H 1.548 -1.365 1.802; C -0.092 -2.041 -0.726; H -0.556 -2.063 -1.716; H 0.955 -2.347 -0.844; H -0.591 -2.763 -0.085"}}, {"species": "NH3", "name": "ammonia", "formula": "H3N", "smiles": "N", "spin": "singlet"}, {"species": "WMe5(NH2)", "name": "amidopentamethyltungsten", "formula": "C5H17NW", "spin": "singlet", "starts_relaxed": {"by the learned potential": 24, "by DFT, until clearly higher": 1}, "in_PBE0-D3(BJ)": {"bonds_to_the_centre": [{"ligand": "Me", "count": 2, "distances_Å": {"W–C": 2.18}, "bond_order": 0.77, "relaxed_force_constant_N_per_m": 183, "ligand's_intrinsic_charge_e": -0.29}, {"ligand": "Me", "count": 2, "distances_Å": {"W–C": 2.127}, "bond_order": 0.87, "relaxed_force_constant_N_per_m": 178, "ligand's_intrinsic_charge_e": -0.28}, {"ligand": "Me", "count": 1, "distances_Å": {"W–C": 2.161}, "bond_order": 0.84, "relaxed_force_constant_N_per_m": 185, "ligand's_intrinsic_charge_e": -0.24}, {"ligand": "NH2", "count": 1, "distances_Å": {"W–N": 1.937}, "bond_order": 1.05, "relaxed_force_constant_N_per_m": 360, "ligand's_intrinsic_charge_e": -0.23}], "angles_degrees": {"C–W–C": [75, 78, 92, 127, 129, 136, 139], "C–W–N": [76, 93, 98, 124, 139]}, "centre's_charge_e": {"intrinsic": 1.58, "Bader": 2.29}, "dipole_moment_D": 2.22, "highest_filled_level_eV": -6.92, "orbital_gap_eV": 4.78, "zero_point_energy_kJ_per_mol": 542.5, "entropy_at_298_K_J_per_mol_K": 464, "strongest_harmonic_infrared_bands_[cm⁻¹,km/mol]": [[504, 44], [518, 49], [1547, 57], [3107, 48], [3178, 51]], "atoms_Å": "W 0.000 0.000 0.000; C -0.408 0.786 -1.992; H 0.005 1.800 -2.004; H 0.121 0.216 -2.761; H -1.461 0.843 -2.262; C 1.913 0.148 -0.917; H 2.033 -0.686 -1.616; H 2.637 -0.004 -0.104; H 2.152 1.073 -1.438; C -1.671 -1.217 -0.630; H -2.103 -1.761 0.214; H -1.193 -1.957 -1.289; H -2.465 -0.728 -1.186; C -1.762 1.248 0.340; H -1.476 2.298 0.421; H -2.137 0.909 1.316; H -2.572 1.159 -0.377; C 0.474 -1.899 0.839; H 0.485 -2.717 0.119; H -0.214 -2.155 1.649; H 1.475 -1.806 1.278; N 0.514 1.108 1.504; H -0.049 1.642 2.145; H 1.502 1.227 1.687"}}, {"species": "CH4", "name": "methane", "formula": "CH4", "smiles": "C", "spin": "singlet"}], "run_times": ["search over shapes, conformers and spins, with the learned potential OrbMol-v2, 4 runs (4 to 25 atoms): 11 to 210 s each on 4 vCPUs (AMD EPYC).", "PBE0-D3(BJ) relaxations and vibrations, in the DFT code, 2 runs (24 to 25 atoms): 346 to 359 s each on 8 vCPUs (AMD EPYC).", "single points in four functionals, with PBE0's charges and bond orders, in the DFT code, 2 runs (24 to 25 atoms): 212 to 272 s each on 8 vCPUs (AMD EPYC).", "PBE0-D3(BJ) relaxations and vibrations, in the DFT code, 2 runs (4 to 5 atoms): 7 s each on 4 vCPUs (AMD EPYC).", "single points in four functionals, with PBE0's charges and bond orders, in the DFT code, 2 runs (4 to 5 atoms): 14 to 15 s each on 4 vCPUs (AMD EPYC).", "PBE0 single points without and with spin–orbit coupling, in the DFT code, 3 runs (24 to 29 atoms): 22 to 29 s each on 8 vCPUs (AMD EPYC, Intel Xeon).", "CCSD(T) in a triple-zeta basis, and MP2 in a quadruple-zeta one, in the DFT code, 2 runs (24 to 25 atoms): 702 to 707 s each on 32 vCPUs (AMD EPYC).", "PBE0 single points without and with spin–orbit coupling, in the DFT code, 2 runs (4 to 5 atoms): 3 s each on 4 vCPUs (AMD EPYC).", "CCSD(T) in a triple-zeta basis, and MP2 in a quadruple-zeta one, in the DFT code, 2 runs (4 to 5 atoms): 3 to 5 s each on 4 vCPUs (AMD EPYC).", "search for the saddle point, with the learned potential OrbMol-v2 (29 atoms): 653 s on 4 vCPUs (AMD EPYC).", "PBE0-D3(BJ) saddle search and vibrations, in the DFT code (29 atoms): 230 s on 16 vCPUs (AMD EPYC).", "single points in four functionals, with PBE0's charges and bond orders, in the DFT code (29 atoms): 209 s on 16 vCPUs (AMD EPYC).", "CCSD(T) in a triple-zeta basis, and MP2 in a quadruple-zeta one, in the DFT code (29 atoms): 35 s on one H200."]}